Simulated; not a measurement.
{"formula": "SrYAgS3", "space_group": "P2_1/m", "property": "large polarons", "method": {"name": "r²SCAN, by Fröhlich's model and Feynman's solution of it, from the band masses, the Born charges and the vibrations at Γ", "program": "dft", "known_error": "In our tests on six simple semiconductors and halides, the electrons' coupling lay within 20% of the value that follows from measurements in five (listed by Devreese, arXiv:cond-mat/0004497) and was half of it in CuCl (whose measured phonon we took from memory), and holes, edges of d or f bands and compounds of Pb, Bi or Po weren't tested."}, "notes": ["Masses are in electron masses, at the polar phonons' energy from each band edge, and α is the Fröhlich coupling. The model leaves out short-range forces, which can trap a carrier whatever its α.", "Here k is in the reciprocal vectors of the cell that is given.", "The remaining notes are on the crystal's structure and ground state.", "r²SCAN puts Cu's and Ag's filled d levels too high, so such a compound's gap is typically 0.6 to 1.1 eV too narrow, and can close."], "caution": "Some of these results are doubtful; see the notes after them.", "values": {"electron_frohlich_coupling": 1.63, "electron_polaron_binding_meV": 56, "electron_polaron_mass_m_e": 0.71, "hole_frohlich_coupling": 2.83, "hole_polaron_binding_meV": 98, "hole_polaron_mass_m_e": null, "mean_longitudinal_polar_phonon_meV": 34}, "structure": {"cell": {"a": 8.208, "b": 4.027, "c": 8.9, "beta": 104.22}, "sites": [["Ag", "2e", 0.0955, 0.25, 0.0861], ["Sr", "2e", 0.1981, 0.25, 0.7373], ["Y", "2e", 0.6732, 0.25, 0.6651], ["S", "2e", 0.1042, 0.25, 0.3708], ["S", "2e", 0.5606, 0.25, 0.346], ["S", "2e", 0.7456, 0.25, 0.986]], "relaxed_in": "r²SCAN", "starting_structure": "a calculated one from the Alexandria database"}, "ground_state": {"method": "r²SCAN", "program": "dft", "energy_above_hull_meV_per_atom": 22, "magnetic_order": "none"}, "notes_on_the_results": {"notes": ["ε∞ is 5.58 and ε₀ is 14.1, and 1/ε∞ − 1/ε₀, as a mean over directions, is 0.108. The longitudinal polar modes that screen most lie between 24 and 38 meV.", "Electrons, at the zone-boundary point k = (0, 0, 0.5): the conductivity mass is 0.50, and α uses ⟨√m⟩² = 0.55. Summed over the polar modes, α is 1.63, and with a mean phonon of 34 meV the length √(ħ/2mω) is 14.3 Å. The polaron is bound by 56.0 meV, and its mass is 0.71. With the band's anisotropy, the coupling adds to the polaron's mass, to first order, as α = 1.86 would in a round band. By direction and band, the masses run from about 0.34 to 1.9 or more, so one mass stands for them only roughly.", "Holes, at Γ: the conductivity mass is 1.1, and α uses ⟨√m⟩² = 1.6. Summed over the polar modes, α is 2.83, and with a mean phonon of 33 meV the length √(ħ/2mω) is 8.3 Å. The polaron is bound by 98.4 meV, and its mass is 2.8. With the band's anisotropy, the coupling adds to the polaron's mass, to first order, as α = 4.48 would in a round band. By direction and band, the masses run from about 0.36 to 17 or more, so one mass stands for them only roughly. The band is no ellipsoid, and by a rough estimate its warping could change the polaron's mass by over a fifth. So the polaron's mass counts as no value. At the zone-boundary point k = (0, 0, 0.5) the valence bands are within 0.04 eV of this edge, which a parabola with that conductivity mass wouldn't be, so the holes' values are rough.", "Each band within 0.12 eV of an edge is calculated out to 0.4 Å⁻¹ from it, and interpolated smoothly between the calculated directions. The conductivity mass is from the carriers' mean squared speed in those bands, by Boltzmann's weights. Their kT is set to two fifths of the phonons' energy, so that a parabolic band's current would be carried at that energy.", "For the coupling and the range of masses, a band is taken as a parabola in each direction, which understates α and the polaron's mass where it flattens further out. Where it doesn't reach the phonons' energy, the parabola is fitted where it comes nearest to that, and is rough. In the coupling, a split-off band counts by its Boltzmann factor at 300 K, or is left out if it's over 0.04 eV away and flat in some direction. A polaron's mass is the conductivity mass times the factor that Feynman's whole solution gives for the ellipsoid that best fits its band.", "With so narrow a calculated gap, ε∞ and a light band's mass can be far off, and the polarons' values with them.", "The remaining notes are on the crystal's structure and ground state.", "Another structure of this formula, one from OQMD in space group C2/m, lies 19 meV per atom below the crystal."]}, "run_times": {"this_property": ["r²SCAN DFPT Γ-point phonons, permittivity and Born charges with their ground state (12 atoms, 80 k-points, further k-points of its own for the field's response): 90 s on 16 vCPUs (Intel Xeon).", "r²SCAN single point with band energies, 2 runs (12 atoms, 36 k-points, bands at 105 k-points): 13 to 22 s each on 16 vCPUs (Intel Xeon).", "r²SCAN single point with band energies (12 atoms, 36 k-points, bands at 169 k-points): 35 s on 4 vCPUs (Intel Xeon).", "Together these used 36 vCPU-minutes."]}}